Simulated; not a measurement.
{"formula": "NaCo2FeF8", "space_group": "Cmmm", "property": "magnetic ordering temperature, exchange couplings and magnons", "method": {"name": "r²SCAN+U (U = 2.3 eV on Co and 2.5 eV on Fe) fit to collinear orders' energies, with a classical Monte Carlo", "program": "The DFT code and UppASD 6.0.2", "known_error": "On oxides and fluorides with a U it was mostly too low, and came within a quarter of the measured ordering temperature for 7 of 9 in our first test but only 1 of 11 in a second, where it gave 0.1 to 2 times the measured one, and it was far too high for a ferromagnetic iodide."}, "notes": ["The couplings are from the energies of collinear orders, with the relaxed crystal held. 14 runs were made, in cells of up to 24 atoms. The k-meshes have 32 to 72 points.", "The magnons are from linear spin-wave theory without anisotropy.", "The Curie–Weiss temperature is much rougher than an ordering temperature, and can have the wrong sign where couplings compete.", "A coupling's neighbours are the number of such pairs that an atom of its first site has, on average.", "With a U the couplings and magnons may still be too strong. Classical spins order too low, which can hide that in the temperature.", "The remaining notes are on the crystal's structure and ground state.", "In our tests on five chlorides and bromides, the gap in r²SCAN with a U was up to 1.5 eV too narrow. We have tested no fluoride, whose gap may be several eV too narrow.", "r²SCAN+U can choose the wrong magnetic order, or give one to a crystal that really has none."], "structure": {"cell": {"a": 6.708, "b": 6.75, "c": 6.403}, "sites": [["Na", "2a", 0, 0, 0], ["Co", "4l", 0, 0.5, 0.2482], ["Fe", "2d", 0, 0, 0.5], ["F", "4i", 0, 0.3176, 0], ["F", "4j", 0, 0.2962, 0.5], ["F", "8o", 0.1987, 0, 0.2825]], "relaxed_in": "r²SCAN+U (U = 2.3 eV on Co and 2.5 eV on Fe)", "starting_structure": "a calculated one from the Alexandria database"}, "values": {"neel_temperature_K": 110, "mean_field_temperature_K": 185, "curie_weiss_temperature_K": -189, "model_keeps_the_order": true, "magnon_bandwidth_meV": 27, "fastest_magnon_speed_km_per_s": 8.9, "slowest_magnon_speed_km_per_s": 2.8, "mean_spins_with_what_they_induce_μB": {"Co": 3.0, "Fe": 5.0}, "chief_couplings": [{"pair": "Co–Co", "distance_Å": 3.18, "neighbours": 1, "spins": "opposed", "J_meV": -1.3}, {"pair": "Co–Co", "distance_Å": 3.22, "neighbours": 1, "spins": "parallel", "J_meV": -0.48}, {"pair": "Co–Fe", "distance_Å": 3.72, "neighbours": 2, "spins": "opposed", "J_meV": -10.9}, {"pair": "Co–Fe", "distance_Å": 3.74, "neighbours": 2, "spins": "opposed", "J_meV": -6.1}, {"pair": "Fe–Fe", "distance_Å": 4.76, "neighbours": 4, "spins": "parallel", "J_meV": -0.31}]}, "ground_state": {"method": "r²SCAN+U", "program": "dft", "energy_above_hull_meV_per_atom": 18, "magnetic_order": "antiferromagnetic"}, "notes_on_the_results": {"notes": ["They are fitted to E = −Σ J e·e over pairs of unit vectors, so a positive J favours parallel spins. There are 7 couplings, out to 5.7 Å, which take in those of longer bonds. Of the couplings, 2 are too small to tell from none, and taken as none. The fit misses the energies by 0.08 meV per spin, where those energies span 46 meV per spin.", "All of one atom's couplings add up to: Co +34.7, Fe +66.7 meV. In such a sum each counts as positive where it favours this order. In the model, parallel spins lie 46 meV per spin above this order, with the structure held.", "In the model this order is stable against every small turn, so no spiral, canting or other order lies lower.", "With the same couplings, quantum spins that all had one S would have mean-field and Curie–Weiss temperatures (S + 1)/S times as large as these classical ones. But the model's moments differ in size, and if the real spins do too, no such factor holds."]}, "run_times": {"this_property": ["r²SCAN+U single point, 14 runs (spin-polarised): from 20 s (12 atoms, 72 k-points) to 73 s (24 atoms, 36 k-points) on 4 vCPUs (Intel Xeon), summing to 9.2 min.", "UppASD, classical Heisenberg Monte Carlo temperature scan with the model's ground state and spin waves (6 spins and 24 couplings per cell, supercells of some thousands of spins): 26 s on 16 vCPUs (Intel Xeon).", "Together these used 44 vCPU-minutes."]}}